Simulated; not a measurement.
{"material": "amorphous SiO₂/largely crystalline HfO₂ with an oxide layer of 50% Be and 50% Mg, at 10.9×10¹⁴ cations/cm²", "family": "thinner and thicker dipole layers between amorphous silica and largely crystalline hafnia", "design": {"dopant": "Be", "codopant": "Mg", "share": 50, "cations": 12}, "added_cations_1e14_per_cm2": {"Be": 5.44, "Mg": 5.44}, "method": "Learned potentials made this structure. NEP89 quenched the two films, and PET-MAD relaxed them, and then, with every mass set to 25 u, melted the middle of the stack at 5000 K, held it at 3200 K for 4.5 ps, cooled it to 1400 K in 9 ps and then to 100 K, and relaxed it. r²SCAN at 500 eV (PAW, Γ point, dipole correction) then relaxed it for up to 12 steps, towards 0.12 eV/Å. Atoms tagged 0 stayed where the potentials put them, and those tagged 2 moved as one body. The undoped stacks' and crystalline oxides' values were calculated beforehand in the DFT code, with the same PAW files. A threshold shift is the vacuum step of a blank, which is the same stack with a layer of HfO₂, less this stack's. The blank's layer has as many cations as this one. What HSE06 adds to the blank is taken from a blank with eight. No cell was tested for whether bonds still join the silica to the hafnia.", "check_against_measurements": "At this dose the method failed its check. With La, Al and Y, mean shifts from the blank were 0.37 V off, where predicting no shift gives 0.29, though the three came out in the measured order. From the stack with no layer, which wasn't the check's zero, they were 0.20 V off. The measured values were interpolated or scaled from other doses, and the other elements and quantities are unchecked at this one. No measured shift was compared for Be. Measured with Mg alone, in other stacks: −0.2 V (Ritzenthaler et al., ICICDT 2015) and −0.5 V (Sato et al., VLSI Symposium 2008), both at unknown doses.", "limits": "There is no silicon channel, gate metal or fixed charge, and the layer was put at the interface by hand. The potentials have no explicit long-range electrostatics. PET-MAD's energies favour large dipoles more than r²SCAN's do, so it probably exaggerates differences between layers. The slab's free faces can set its gap. The melt's height is fixed by an assumed volume for each oxide, which the added thickness mostly repeats.", "note": "This is one small glass. Its step scatters from glass to glass by 0.6 to 1.2 V, depending on the layer, so only the mean of many is a prediction. A state's shares are as the DFT code divides it among the atoms, and another division would give other shares.", "zero_of_the_shifts": "The blank only adds HfO₂ to HfO₂, which should shift nothing, yet its vacuum step lies 0.41 ± 0.05 V from that of the stack with no layer, for an unknown cause. So the zero of these shifts is unsure by about that much, and those from the blank were mostly more negative than the measured ones. This layer's mean shift is negative from the blank and positive from the stack with no layer, so the calculation doesn't show which way it moves a threshold.", "threshold_shift_of_all_cells_V": {"mean": -0.399, "standard_error": 0.084, "cells": 128, "mean_from_the_stack_with_no_layer": 0.011}, "r2SCAN": {"vacuum_step_hafnia_less_silica_eV": -1.315, "slab_gap_eV": 3.987, "highest_filled_state_shares": {"O": 0.95, "Si": 0.03, "Hf": 0.0, "Mg": 0.01, "Be": 0.01}, "lowest_empty_state_shares": {"O": 0.42, "Si": 0.01, "Hf": 0.55, "Mg": 0.01, "Be": 0.01}, "threshold_shift_V": 0.286, "largest_force_left_eV_per_angstrom": 0.109, "dopants": {"Be": {"effective_coordination_number": 3.25, "oxygen_bond_angstrom": 1.573, "share_of_its_oxygens_on_Si": 0.42, "share_of_its_oxygens_on_Hf": 0.42}, "Mg": {"effective_coordination_number": 3.88, "oxygen_bond_angstrom": 1.983, "share_of_its_oxygens_on_Si": 0.63, "share_of_its_oxygens_on_Hf": 0.21}}, "Si_O_Si_bridges": 41, "oxygens_on_one_Si": 14, "O_O_bonds": 0}, "structure_from_the_learned_potentials": {"cell_angstrom": [10.5, 10.5, 29.0], "elements": "O Si O Si O O Si Si O Si O Si O O O O Si O O O O Si Si O O O Si O O O O O Si O O O O Si O O O O Si O O Si Si Si O O O Si O O Si O O O O O O Si Si O O O O O Si Si Si Si O Hf O O Hf O O O Hf Hf O O O Hf O Hf O Hf O O Hf O O O O Hf O O O O O Hf Hf O O Hf Hf O O Hf Hf O Hf O O Hf O O O O O O O O Hf O Hf O Hf O O O O O O Hf O O O Hf Hf Hf Mg Mg Be O Be O O O O O Be O Mg Be O Mg O O O O Be Mg Be Mg", "tags": "001110000111110001010111100110010101011101101011111100110110000000000011112222222112121111212222121111112121222222222121111222211122121211112111111111111111111111111111", "positions_angstrom": [[10.264, 2.8, 5.664], [2.263, 7.018, 7.208], [5.474, 3.701, 10.314], [4.596, 1.764, 11.992], [2.072, 1.051, 14.768], [3.798, 2.827, 8.453], [10.419, 5.594, 7.704], [8.931, 3.667, 6.173], [3.517, 6.931, 6.205], [4.657, 8.195, 15.198], [5.331, 0.997, 10.797], [3.904, 3.497, 9.931], [3.13, 7.332, 11.413], [2.381, 9.126, 13.544], [2.628, 7.058, 8.789], [5.298, 7.05, 8.029], [6.586, 6.3, 8.621], [7.726, 0.325, 10.08], [7.691, 7.498, 8.686], [9.076, 6.625, 10.954], [1.378, 5.684, 7.025], [8.768, 1.263, 10.861], [3.078, 10.404, 14.182], [8.934, 2.671, 10.105], [10.252, 0.676, 10.884], [4.754, 1.205, 6.512], [3.985, 2.627, 6.849], [6.008, 9.137, 11.182], [8.371, 2.418, 16.548], [5.816, 10.239, 8.482], [1.142, 0.468, 6.294], [4.103, 0.594, 13.065], [9.658, 3.0, 8.734], [0.167, 3.63, 15.714], [2.437, 2.69, 6.3], [1.101, 6.581, 15.63], [10.167, 6.987, 8.48], [10.399, 6.348, 11.942], [1.036, 5.949, 10.817], [3.417, 2.61, 11.265], [7.506, 3.908, 5.386], [1.672, 9.476, 11.078], [6.194, 10.317, 10.069], [3.308, 9.922, 7.604], [8.095, 1.633, 12.311], [5.055, 7.336, 6.442], [0.444, 9.851, 10.19], [9.097, 7.499, 9.578], [6.31, 6.065, 10.216], [5.568, 8.182, 16.553], [9.606, 8.933, 10.044], [7.335, 2.944, 12.884], [1.452, 8.335, 6.7], [1.031, 9.946, 8.701], [2.489, 6.365, 10.266], [3.226, 4.931, 10.009], [5.306, 8.948, 6.218], [2.504, 7.99, 17.502], [0.545, 7.681, 12.654], [5.923, 6.235, 5.576], [10.247, 4.506, 8.886], [1.723, 9.815, 7.279], [6.281, 4.722, 6.148], [6.855, 5.044, 7.637], [4.933, 3.802, 6.22], [8.547, 2.899, 7.555], [9.44, 5.187, 6.482], [0.447, 2.175, 8.149], [0.943, 2.064, 6.579], [4.836, 10.209, 7.177], [9.379, 2.687, 15.288], [6.046, 4.87, 11.288], [8.239, 3.458, 14.247], [0.783, 9.116, 18.171], [0.674, 6.319, 23.55], [0.668, 8.76, 23.612], [9.423, 2.372, 23.189], [2.419, 6.368, 21.592], [4.169, 6.318, 23.549], [2.42, 1.12, 21.608], [2.419, 7.614, 23.181], [4.047, 3.985, 18.003], [7.171, 7.571, 18.63], [9.42, 9.093, 21.798], [4.296, 7.73, 19.34], [5.922, 2.372, 23.189], [5.399, 8.258, 13.761], [5.902, 1.125, 19.554], [7.352, 4.944, 19.88], [2.442, 6.625, 19.458], [5.917, 6.372, 21.591], [3.687, 6.888, 15.284], [0.672, 4.955, 22.073], [2.42, 3.838, 21.792], [7.671, 8.761, 23.614], [0.671, 3.517, 23.608], [7.618, 10.469, 19.991], [9.42, 7.616, 23.182], [2.264, 2.814, 17.729], [0.964, 7.88, 19.625], [5.782, 5.182, 17.82], [4.242, 2.434, 19.33], [5.7, 0.141, 17.769], [7.774, 7.693, 16.808], [4.17, 10.207, 22.09], [0.37, 2.474, 19.316], [9.423, 6.368, 21.595], [0.637, 4.174, 18.237], [7.672, 10.208, 22.092], [5.922, 3.843, 21.794], [7.672, 1.075, 23.566], [2.421, 2.37, 23.19], [0.67, 10.207, 22.09], [9.424, 3.838, 21.79], [7.674, 4.955, 22.071], [0.674, 1.073, 23.566], [4.169, 8.759, 23.61], [9.339, 1.041, 19.495], [4.172, 1.073, 23.565], [3.799, 3.854, 15.707], [7.616, 2.291, 19.131], [1.011, 5.117, 19.88], [0.692, 0.002, 19.918], [5.922, 9.097, 21.802], [7.674, 3.517, 23.604], [5.921, 1.124, 21.608], [5.92, 7.615, 23.181], [3.927, 9.705, 15.441], [6.951, 0.882, 16.321], [4.206, 10.394, 19.889], [4.17, 4.954, 22.073], [2.42, 9.093, 21.799], [2.449, 5.416, 17.698], [9.421, 1.119, 21.609], [9.647, 8.162, 17.304], [7.669, 6.32, 23.544], [7.394, 4.284, 11.985], [2.301, 1.404, 19.402], [4.097, 5.139, 19.828], [9.759, 0.136, 17.793], [4.17, 3.516, 23.606], [7.495, 3.99, 18.1], [4.141, 9.257, 18.044], [5.914, 6.382, 19.509], [5.037, 7.516, 11.814], [2.12, 2.828, 15.696], [0.58, 0.473, 14.99], [5.701, 2.618, 12.873], [2.389, 6.701, 16.424], [10.07, 5.32, 13.104], [9.295, 4.694, 17.838], [5.825, 2.795, 16.995], [6.421, 0.749, 14.556], [6.075, 4.597, 14.9], [5.335, 3.58, 15.729], [2.453, 10.492, 17.996], [6.01, 10.008, 13.103], [1.934, 8.417, 12.105], [8.238, 6.073, 15.563], [0.96, 8.135, 14.513], [5.108, 5.576, 12.395], [7.966, 9.62, 16.126], [0.358, 9.634, 15.655], [9.901, 1.347, 14.657], [7.503, 4.953, 14.852], [4.42, 5.356, 14.259], [9.504, 9.656, 16.513], [10.187, 5.525, 14.997]]}, "structure_after_r2SCAN": {"cell_angstrom": [10.5, 10.5, 29.0], "elements": "O Si O Si O O Si Si O Si O Si O O O O Si O O O O Si Si O O O Si O O O O O Si O O O O Si O O O O Si O O Si Si Si O O O Si O O Si O O O O O O Si Si O O O O O Si Si Si Si O Hf O O Hf O O O Hf Hf O O O Hf O Hf O Hf O O Hf O O O O Hf O O O O O Hf Hf O O Hf Hf O O Hf Hf O Hf O O Hf O O O O O O O O Hf O Hf O Hf O O O O O O Hf O O O Hf Hf Hf Mg Mg Be O Be O O O O O Be O Mg Be O Mg O O O O Be Mg Be Mg", "tags": "001110000111110001010111100110010101011101101011111100110110000000000011112222222112121111212222121111112121222222222121111222211122121211112111111111111111111111111111", "positions_angstrom": [[10.264, 2.8, 5.664], [2.263, 7.018, 7.208], [5.567, 3.568, 10.236], [4.663, 1.559, 11.961], [2.18, 0.666, 14.643], [3.798, 2.827, 8.453], [10.419, 5.594, 7.704], [8.931, 3.667, 6.173], [3.517, 6.931, 6.205], [4.819, 7.831, 14.972], [5.484, 0.838, 10.815], [3.977, 3.408, 9.937], [3.186, 7.212, 11.346], [2.564, 8.779, 13.44], [2.628, 7.058, 8.789], [5.298, 7.05, 8.029], [6.586, 6.3, 8.621], [7.836, 0.209, 9.933], [7.691, 7.498, 8.686], [9.089, 6.512, 10.896], [1.378, 5.684, 7.025], [8.82, 1.159, 10.773], [3.23, 10.065, 14.076], [8.958, 2.609, 10.096], [10.317, 0.625, 10.862], [4.754, 1.205, 6.512], [3.985, 2.627, 6.849], [6.145, 8.946, 11.036], [8.574, 1.998, 16.291], [5.816, 10.239, 8.482], [1.142, 0.468, 6.294], [4.201, 0.348, 12.99], [9.658, 3.0, 8.734], [0.353, 3.212, 15.454], [2.437, 2.69, 6.3], [1.282, 6.138, 15.388], [10.167, 6.987, 8.48], [10.447, 6.183, 11.814], [1.08, 5.816, 10.684], [3.515, 2.451, 11.228], [7.506, 3.908, 5.386], [1.741, 9.409, 11.081], [6.308, 10.191, 10.007], [3.308, 9.922, 7.604], [8.064, 1.435, 12.191], [5.055, 7.336, 6.442], [0.506, 9.788, 10.205], [9.101, 7.469, 9.58], [6.345, 5.981, 10.203], [5.733, 7.74, 16.319], [9.67, 8.853, 10.118], [7.365, 2.75, 12.809], [1.452, 8.335, 6.7], [1.031, 9.946, 8.701], [2.54, 6.263, 10.207], [3.336, 4.861, 10.005], [5.306, 8.948, 6.218], [2.658, 7.548, 17.223], [0.611, 7.5, 12.52], [5.923, 6.235, 5.576], [10.247, 4.506, 8.886], [1.723, 9.815, 7.279], [6.281, 4.722, 6.148], [6.855, 5.044, 7.637], [4.933, 3.802, 6.22], [8.547, 2.899, 7.555], [9.44, 5.187, 6.482], [0.447, 2.175, 8.149], [0.943, 2.064, 6.579], [4.836, 10.209, 7.177], [9.557, 2.289, 15.025], [6.125, 4.723, 11.223], [8.436, 3.168, 14.074], [0.935, 8.655, 17.894], [0.831, 5.763, 23.24], [0.826, 8.205, 23.302], [9.581, 1.817, 22.879], [2.577, 5.812, 21.281], [4.327, 5.762, 23.238], [2.578, 0.565, 21.297], [2.577, 7.058, 22.87], [4.23, 3.498, 17.741], [7.34, 7.102, 18.402], [9.577, 8.537, 21.488], [4.45, 7.218, 19.044], [6.08, 1.817, 22.879], [5.569, 8.005, 13.561], [6.066, 0.634, 19.266], [7.5, 4.421, 19.584], [2.603, 6.142, 19.17], [6.075, 5.816, 21.281], [3.849, 6.526, 15.034], [0.83, 4.4, 21.763], [2.578, 3.283, 21.482], [7.829, 8.205, 23.303], [0.828, 2.962, 23.298], [7.782, 9.977, 19.688], [9.578, 7.061, 22.872], [2.436, 2.36, 17.459], [1.117, 7.381, 19.324], [5.942, 4.731, 17.528], [4.393, 1.924, 19.045], [5.867, -0.324, 17.487], [7.915, 7.291, 16.575], [4.328, 9.652, 21.779], [0.524, 1.994, 19.015], [9.581, 5.813, 21.284], [0.796, 3.701, 17.943], [7.829, 9.653, 21.782], [6.08, 3.288, 21.484], [7.83, 0.52, 23.256], [2.579, 1.815, 22.88], [0.828, 9.652, 21.78], [9.582, 3.283, 21.48], [7.832, 4.399, 21.761], [0.832, 0.518, 23.256], [4.326, 8.203, 23.3], [9.476, 0.578, 19.203], [4.33, 0.517, 23.255], [3.982, 3.415, 15.426], [7.756, 1.792, 18.781], [1.18, 4.612, 19.585], [0.835, -0.492, 19.615], [6.079, 8.541, 21.492], [7.832, 2.962, 23.294], [6.079, 0.569, 21.297], [6.078, 7.059, 22.87], [4.104, 9.339, 15.305], [7.16, 0.464, 16.106], [4.394, 9.866, 19.604], [4.328, 4.399, 21.763], [2.577, 8.538, 21.489], [2.63, 4.959, 17.401], [9.579, 0.564, 21.298], [9.791, 7.735, 17.036], [7.826, 5.765, 23.234], [7.446, 4.12, 11.949], [2.436, 0.936, 19.114], [4.257, 4.617, 19.538], [9.88, -0.299, 17.506], [4.328, 2.96, 23.296], [7.663, 3.537, 17.795], [4.304, 8.802, 17.779], [6.068, 5.897, 19.217], [5.115, 7.323, 11.682], [2.282, 2.447, 15.448], [0.695, 0.071, 14.742], [5.725, 2.451, 12.842], [2.566, 6.262, 16.178], [10.149, 5.092, 12.916], [9.463, 4.247, 17.558], [5.978, 2.345, 16.724], [6.589, 0.476, 14.357], [6.27, 4.209, 14.705], [5.513, 3.124, 15.45], [2.616, 10.036, 17.731], [6.221, 9.744, 12.921], [2.019, 8.247, 12.0], [8.405, 5.709, 15.362], [1.14, 7.742, 14.364], [5.144, 5.376, 12.307], [8.115, 9.192, 15.824], [0.497, 9.24, 15.427], [10.033, 0.954, 14.35], [7.683, 4.61, 14.645], [4.56, 4.944, 14.116], [9.643, 9.212, 16.251], [10.322, 5.134, 14.806]]}, "run_times": ["melt and quench of 2 cells with the learned potential PET-MAD, 64 runs (168 atoms): 2,767 to 6,503 s each on 4 vCPUs (AMD EPYC, Intel Xeon).", "r²SCAN relaxation, 128 runs (168 atoms): 121 to 727 s each on 16 vCPUs (AMD EPYC, Intel Xeon).", "HSE06 single point, 4 runs (168 atoms): 395 to 955 s each on 16 vCPUs (AMD EPYC, Intel Xeon)."]}